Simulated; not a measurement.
{"material": "amorphous Al₆₃Si₃₇ oxynitride with 50% N", "nominal_atomic_percent": {"Al": 26.83, "N": 28.71, "O": 28.71, "Si": 15.76}, "how_its_cells_were_made": "The learned potential PET-MAD-S 1.6 cooled 6 melts of about 101 atoms (starting temperature 3700 to 4000 K) at 82 to 89 K/ps, with its pressure corrected to DFT's, to 45% of their starting temperature, and then to 300 K in a few ps. VASP, in r²SCAN+rVV10 without spin, then relaxed each glass's atoms and volume at 0 K. Springs kept the hot anions from pairing. So fast a quench leaves more disorder than a real glass has, and the composition may really crystallise or unmix.", "cell": "Number 1 of 6. One cell's values scatter about the glass's.", "atoms_in_the_cell": {"Al": 27, "N": 29, "O": 29, "Si": 16}, "structure": {"method": "A learned potential's quench, last relaxed in r²SCAN+rVV10 by our DFT code.", "cubic_cell_side_angstrom": 10.313, "positions_angstrom": {"Al": [[2.45, 8.52, 1.87], [7.06, 1.7, 2.94], [8.88, 4.95, 0.83], [1.5, 7.6, 4.93], [6.77, 6.96, 9.79], [9.71, 7.68, 10.25], [3.97, 6.41, 0.81], [8.4, 9.58, 1.8], [5.31, 1.4, 9.23], [5.45, 4.95, 7.73], [2.13, 4.05, 6.83], [10.13, 0.11, 9.02], [9.64, 9.51, 5.9], [3.29, 3.73, 9.22], [2.26, 8.56, 9.0], [7.48, 7.78, 4.01], [8.29, 1.91, 0.41], [9.92, 6.85, 2.7], [3.74, 9.11, 6.17], [3.22, 1.32, 5.22], [3.7, 6.59, 6.9], [8.19, 1.58, 7.69], [8.04, 4.7, 7.81], [4.35, 2.52, 1.37], [6.59, 8.13, 7.05], [4.28, 6.91, 3.89], [5.08, 9.72, 3.35]], "N": [[6.79, 9.32, 0.91], [7.04, 1.45, 6.32], [3.66, 4.84, 7.65], [6.65, 5.2, 9.05], [4.96, 3.13, 10.01], [7.33, 3.2, 4.04], [4.93, 5.29, 4.45], [4.66, 2.6, 5.17], [0.05, 4.65, 10.06], [0.55, 6.91, 1.19], [2.48, 2.13, 0.92], [4.09, 9.44, 1.91], [1.68, 0.14, 9.11], [6.62, 0.2, 3.92], [9.17, 9.42, 10.2], [7.69, 3.6, 0.67], [0.29, 8.02, 6.24], [1.04, 10.15, 1.66], [1.66, 3.02, 8.49], [0.75, 7.21, 8.92], [6.66, 4.18, 6.51], [3.25, 7.46, 5.33], [5.66, 6.6, 6.73], [7.65, 6.03, 4.65], [10.11, 1.75, 10.06], [8.84, 8.26, 2.96], [7.3, 1.05, 9.26], [3.6, 3.46, 2.75], [7.22, 8.34, 8.65]], "O": [[5.17, 7.54, 0.06], [8.31, 6.59, 0.3], [3.9, 1.87, 8.22], [5.4, 5.3, 1.1], [3.33, 6.86, 2.42], [5.72, 7.99, 3.83], [9.04, 3.18, 8.09], [8.98, 6.09, 7.49], [2.71, 0.15, 6.69], [8.44, 1.07, 1.96], [9.46, 0.32, 7.38], [0.93, 3.69, 2.81], [9.78, 4.2, 4.86], [2.36, 4.33, 4.91], [0.8, 6.23, 3.94], [5.55, 9.47, 6.45], [4.77, 10.13, 9.66], [2.11, 2.3, 6.3], [10.2, 0.12, 4.52], [3.92, 10.12, 4.64], [2.0, 1.38, 3.65], [1.15, 5.52, 6.81], [2.75, 7.91, 0.21], [2.73, 5.28, 10.26], [5.74, 1.67, 1.83], [9.01, 5.21, 2.61], [1.64, 8.79, 3.59], [7.81, 8.96, 5.76], [3.41, 8.12, 7.77]], "Si": [[0.89, 4.6, 4.17], [1.37, 0.95, 0.43], [6.37, 2.79, 5.46], [0.14, 3.22, 9.19], [8.36, 4.58, 4.03], [1.18, 5.96, 10.23], [2.38, 1.4, 7.79], [6.21, 4.25, 0.16], [7.49, 9.62, 9.69], [0.99, 10.3, 3.34], [6.69, 10.31, 5.54], [6.25, 5.59, 5.46], [0.16, 6.71, 7.33], [2.16, 2.67, 2.51], [4.03, 3.92, 4.28], [5.11, 9.17, 0.62]]}}, "density": {"method": "The volume that VASP's r²SCAN+rVV10 gave after the learned potential's quench.", "known_error": "It was 4% from the measured density (root mean square) in 45 oxide glasses and dense films.", "g_per_cm3": 3.1}, "thermal_conductivity": {"method": "Calculated by the harmonic theory of Allen and Feldman, in r²SCAN+rVV10 without spin, by our plane-wave PAW DFT code. That relaxed the cell's atoms again at its volume, to 0.003 eV/Å, and found its force constants by perturbation theory, at 500 eV and Γ. They were interpolated to 4×4×4 wavevectors, with the long-ranged forces of the Born charges. A mode's diffusivity sums its couplings to the others by the heat flux, and we gave that sum's delta function a Gaussian's standard deviation of 1.6 meV, which is four spacings of the lower half of the modes. The modes have Bose–Einstein statistics, and the structure is frozen at every temperature. Anharmonicity, the long free paths of sound waves, any electrons' heat and a film's interfaces are left out.", "known_error": "It usually reads low, and it failed its check on films. For about 55 bulk oxide glasses at room temperature, it gave a median 0.8 of the measured value, and 0.65 to 1.1 for eight in ten. About a quarter of those were measured as diffusivities, which we multiplied by our own heat capacities. For 19 oxide and nitride films the median was 0.8 too, but that range was 0.5 to 1.6, and it predicted the changes between one laboratory's films no better than assuming none. In–Zn and In–Ga–Zn oxides read 0.45 to 0.75, and no oxide of Hf or Zr could be checked. Other temperatures are nearly unchecked, and the cold values can be much lower still, as Si₃N₄'s was at 100 K.", "cautions": ["Some of these results are doubtful; see the notes after them."], "at_300_k_w_per_m_k": 1.43, "along_x_y_and_z_at_300_k_w_per_m_k": [1.39, 1.59, 1.3], "by_temperature_w_per_m_k": {"100 K": 0.527, "150 K": 0.85, "200 K": 1.1, "250 K": 1.29, "300 K": 1.43, "400 K": 1.61, "500 K": 1.72, "600 K": 1.78}, "notes_on_the_results": {"cautions": ["In this cell, halving or doubling the Gaussian changes the value at 100 K by 14%."]}}, "dielectric_response": {"method": "Perturbation theory in r²SCAN+rVV10 by our DFT code, on a shifted 2×2×2 mesh, with the ions' part from the harmonic modes at Γ. One soft mode can dominate that part in a cell.", "known_error": "These weren't themselves checked against measurements. In 356 oxide cells both constants were a median 2% above those of a method in VASP, whose static constant erred by about 25% against measured oxides. That one was 1.6 to 1.8 times too high for five of nine films with much La or Zr, and only 0.4 to 0.6 of the four highest measured constants, those of Nb₂O₅, SrTa₂O₆, LaLuO₃ and a bismuth borate.", "electronic_dielectric_constant": 3.48, "static_dielectric_constant": 9.34, "mean_born_charges_e": {"Al": 2.78, "N": -2.33, "O": -2.01, "Si": 3.17}}, "run_times": ["r²SCAN+rVV10 relaxation, perturbation theory with a field and Allen–Feldman sums in our DFT code (101 atoms): 356 s on 16 vCPUs (AMD EPYC)."]}